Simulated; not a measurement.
{"formula": "CrSbS", "space_group": "P2_13", "property": "lattice thermal conductivity", "of": {"temperature_K": 300}, "method": {"name": "the phonons' Boltzmann equation with three-phonon, four-phonon and isotope scattering but none by spins, and wave-like tunnelling between branches, on forces from r²SCAN", "program": "The DFT code, phono3py 4.13 and FourPhonon 1.3, with our own scripts for the force constants", "known_error": "In our test of r²SCAN near 300 K on 44 crystals that are bonded in three dimensions, it lay typically 13% above single crystals' measured values and 50% above polycrystals', and one in ten was off by a factor of 2. None of those was a metal or a magnet, or held hydrogen."}, "notes": ["The conductivity is a mean over directions, for the perfect lattice as it is at 0 K, whether or not that survives to this temperature.", "The force constants were fitted to the forces in 90 randomly displaced supercells, with Born charges found by perturbation theory with PBEsol+U, on the crystal as relaxed in that, with a U of 2.8 eV on Cr.", "The forces are those of the ferromagnetic state that was calculated, at 0 K. Heat that the spins carry is left out, and so is their scattering of phonons. That scattering would lower the lattice's part, above all where the spins are disordered. In our test at 300 K, MnF₂, MnO and MnTe, and NiO and Fe₂O₃ with a U, came out at 0.7 to 1.4 times their measured conductivities, but Cr₂O₃ at 3.4 times.", "The strongest bonds set the cubic forces' share, which says little of a loosely held atom.", "The carriers' medians are weighted by the heat that each mode carries, and that of the free path needn't be the product of the other two. These medians follow whichever modes still carry the heat, so more scattering can raise them.", "Branches are counted from the lowest at each wavevector.", "The phonons' mesh has 729 wavevectors, and a listed mode's share of the heat is that of all its equivalent wavevectors together. The modes nearest Γ also stand for the longer waves that the mesh misses, so their shares, and those of the lowest frequencies, depend on the mesh.", "Tunnelling between branches is in the conductivity, and is left out of the shares of the heat and of the medians.", "The grains' walls are taken to scatter every phonon.", "The crystal is taken as perfectly ordered, and any mixing of its elements on one kind of site, as in a solid solution, would usually lower the conductivity, and greatly if their masses differ widely.", "The heat capacity and the diffusivity too are the vibrations' alone.", "Wavevectors q are in the reciprocal axes of the conventional cell.", "The values leave out spin–orbit coupling.", "The remaining notes are on the crystal's structure and ground state.", "r²SCAN can choose the wrong magnetic order, or give one to a crystal that really has none."], "caution": "The crystal's structure or ground state is in some doubt; see the notes after the results.", "structure": {"cell": {"a": 6.223}, "sites": [["Cr", "4a", 0.0225, 0.0225, 0.0225], ["Sb", "4a", 0.3796, 0.3796, 0.3796], ["S", "4a", 0.6128, 0.6128, 0.6128]], "relaxed_in": "r²SCAN", "starting_structure": "a calculated one from the Alexandria database"}, "values": {"conductivity_W_per_m_K": 12, "isotopically_pure_conductivity_W_per_m_K": 12, "conductivity_in_100_nm_grains_W_per_m_K": 5.8, "frequency_below_which_heat_is_carried_in_100_nm_grains_cm-1": {"50%": 70, "90%": 111}, "percent_of_heat_by_the_lowest_three_branches_in_100_nm_grains": 74, "lattice_thermal_diffusivity_mm2_per_s": 6.3, "isochoric_heat_capacity_MJ_per_m3_K": 1.9, "heat_carriers": {"median_free_path_nm": 120, "median_speed_km_per_s": 2.7, "median_lifetime_ps": 40, "percent_of_heat_capacity_that_carries_half_the_heat": 1.4}, "frequency_below_which_heat_is_carried_cm-1": {"50%": 60, "90%": 100}, "percent_of_heat_by_frequency_cm-1": {"0 to 20": 5, "20 to 40": 18, "40 to 60": 27, "60 to 80": 29, "80 to 100": 11, "100 to 120": 6, "over 120": 4}, "percent_of_heat_by_branch": {"1": 35, "2": 28, "3": 23, "4": 4, "5": 2, "6": 1, "7 to 36": 8}, "modes_that_carry_the_most_heat": [{"branch": 3, "at": "q = (1/9, 1/9, 0)", "equivalent_wavevectors": 12, "frequency_cm-1": 42, "speed_km_per_s": 4.8, "lifetime_ps": 57, "percent_of_heat": 4.9}, {"branch": 1, "at": "q = (1/9, 1/9, 0)", "equivalent_wavevectors": 12, "frequency_cm-1": 24, "speed_km_per_s": 2.8, "lifetime_ps": 140, "percent_of_heat": 4.3}, {"branch": 2, "at": "q = (1/9, 1/9, 0)", "equivalent_wavevectors": 12, "frequency_cm-1": 28, "speed_km_per_s": 3.3, "lifetime_ps": 96, "percent_of_heat": 3.9}, {"branch": 3, "at": "q = (1/9, 1/9, 1/9)", "equivalent_wavevectors": 8, "frequency_cm-1": 51, "speed_km_per_s": 4.6, "lifetime_ps": 67, "percent_of_heat": 3.2}, {"branch": 3, "at": "q = (1/9, 0, 0)", "equivalent_wavevectors": 6, "frequency_cm-1": 32, "speed_km_per_s": 5.3, "lifetime_ps": 52, "percent_of_heat": 3.1}, {"branch": 1, "at": "q = (1/9, 0, 0)", "equivalent_wavevectors": 6, "frequency_cm-1": 17, "speed_km_per_s": 2.8, "lifetime_ps": 160, "percent_of_heat": 2.8}, {"branch": 2, "at": "q = (1/9, 0, 0)", "equivalent_wavevectors": 6, "frequency_cm-1": 17, "speed_km_per_s": 2.8, "lifetime_ps": 140, "percent_of_heat": 2.6}, {"branch": 3, "at": "q = (2/9, 1/9, 1/9)", "equivalent_wavevectors": 24, "frequency_cm-1": 70, "speed_km_per_s": 4.0, "lifetime_ps": 25, "percent_of_heat": 2.3}], "heat_capacity_weighted_anharmonic_linewidth_percent_of_frequency": 0.46, "cubic_forces_at_classical_thermal_displacements_percent_of_harmonic": 17, "four_phonon_percent_of_heat_carrying_phonons_scattering": 3, "tunnelling_percent_of_conductivity": 1}, "ground_state": {"method": "r²SCAN", "program": "dft", "energy_above_hull_meV_per_atom": 143, "magnetic_order": "ferromagnetic"}, "notes_on_the_results": {"notes": ["The conductivity would be 3% higher without four-phonon scattering, and 1% lower in the relaxation-time approximation.", "Our own correction for the longest sound waves, which phono3py's mesh samples poorly, gives 10% of the conductivity.", "By the fitted force constants, the lowest optical mode at Γ is 95 cm⁻¹, with 73% of its kinetic energy on Sb and 18% on Cr; and the lowest mode of the waves that double the cell, at X, is 68 cm⁻¹, moving the atoms mostly across the wavevector, with 68% of its kinetic energy on Sb, 21% on Cr and 12% on S. A mode can be low because its atoms are heavy, so these shares needn't show which atom is held most loosely.", "A separate calculation of its harmonic spectrum, by frozen waves, found no imaginary mode at its own wavevectors.", "The remaining notes are on the crystal's structure and ground state.", "Without a U, the gap in r²SCAN of a compound with moments on an open d shell can be several times too narrow."]}, "run_times": {"this_property": ["Drawing of randomly displaced supercells: 1 s on 4 vCPUs (AMD EPYC).", "r²SCAN single point, 94 runs (spin-polarised): from 12 s (36 atoms, 2×2×2 k-mesh) to 2.1 min (60 atoms, 18 k-points) on 16 vCPUs, summing to 55 min.", "PBEsol+U single point, 14 runs (12 atoms, spin-polarised): from 7 s (3×3×3 k-mesh, light settings) to 34 s (54 k-points) on 4 vCPUs (Intel Xeon), summing to 4.6 min.", "PBEsol+U search for the lowest filling of the orbitals, 2 runs (12 atoms, 3×3×3 k-mesh, spin-polarised, light settings): 10 to 35 s each on 4 vCPUs (Intel Xeon).", "PBEsol+U relaxation (12 atoms, 5×5×5 k-mesh, spin-polarised, 5 steps): 24 s on 4 vCPUs (Intel Xeon).", "PBEsol+U single point with band energies, 4 runs (12 atoms, 250 k-points, spin-polarised): from 35 s (bands at 15 k-points) to 60 s (bands at 42 k-points) on 4 vCPUs (Intel Xeon), summing to 3.3 min.", "PBEsol+U DFPT permittivity and Born charges with their ground state (12 atoms, 5×5×5 k-mesh, further k-points of its own for the field's response, spin-polarised): 36 s on 16 vCPUs (Intel Xeon).", "phono3py and FourPhonon, phonon Boltzmann transport with three-phonon scattering and randomly sampled four-phonon processes, after a fit of force constants to given forces (12 atoms, 729 three-phonon q-points): 1.9 min on 16 vCPUs (Intel Xeon).", "Together these used 16 vCPU-hours."]}}